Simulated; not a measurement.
{"formula": "BaCdSbH", "space_group": "P4/nmm", "property": "Bader charges", "method": {"name": "r²SCAN+rVV10, with Bader's analysis of the density", "program": "our DFT code", "known_error": "In our tests on over 100 crystals, our DFT code's and VASP's mean charges of an element differed by 0.01 e in the median, and by about 0.3 e at most, in perchlorates, where our DFT code's match a calculation with all the electrons."}, "notes": ["A Bader charge is not an oxidation state: in a salt it's usually smaller, and in an alloy it also counts how the atoms share the space.", "Our own script averages the atoms' charges, and gives any maximum of the density on a bond between two like atoms of a non-metal or metalloid to those atoms.", "The values leave out spin–orbit coupling.", "The remaining notes are on the crystal's structure and ground state.", "With spin–orbit coupling a gap in r²SCAN+rVV10 is usually too narrow, so it needn't be nearer the real one than the gap without."], "caution": "The crystal's structure or ground state is in some doubt; see the notes after the results.", "structure": {"origin_choice": 2, "cell": {"a": 4.66, "c": 9.205}, "sites": [["Ba", "2c", 0.25, 0.25, 0.3601], ["Cd", "2a", 0.75, 0.25, 0], ["Sb", "2c", 0.25, 0.25, 0.8052], ["H", "2b", 0.75, 0.25, 0.5]], "relaxed_in": "r²SCAN+rVV10", "starting_structure": "a calculated one, made by putting other elements into a structure from the Materials Project or the Crystallography Open Database and relaxing it with the learned potential PET-OMat"}, "values": {"mean_charges_e": {"Ba": 1.38, "Cd": 0.27, "Sb": -0.94, "H": -0.71}, "mean_basin_volumes_Å3": {"Ba": 27.3, "Cd": 22.7, "Sb": 37.7, "H": 12.2}}, "ground_state": {"method": "r²SCAN+rVV10", "program": "our DFT code", "energy_above_hull_meV_per_atom": 45, "magnetic_order": "none"}, "notes_on_the_results": {"notes": ["The remaining notes are on the crystal's structure and ground state.", "The crystal lies 45 meV per atom above another structure of this formula, one from our own calculations in space group P3m1.", "In r²SCAN+rVV10, a gap as narrow as this crystal's is often half the real one, or less."]}, "run_times": {"this_property": ["Our DFT code, r²SCAN+rVV10 single point with Bader charges (8 atoms, 192 k-points): 18 s on 4 vCPUs (Intel Xeon)."]}}